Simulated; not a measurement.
{"formula": "ScRuGa3", "space_group": "Pm-3m", "property": "orbital make-up of the electronic states", "method": {"name": "r²SCAN, with Löwdin's projections of the states", "program": "our DFT code", "known_error": "In our tests on 61 crystals, our DFT code and VASP agreed within 0.05 eV on a centre and 1 point on a share nine times in ten, but another choice of orbitals often changes a share by 10 to 60% of itself, and typically moves a centre by 0.1 eV, or by 0.3 for an early metal's d and 0.7 for a metal's p."}, "notes": ["Our DFT code projects the states on free atoms' orbitals, made orthogonal by Löwdin's method, and our own script averages over energy, so counts and shares are approximate.", "A shell's centre is the mean energy of the middle 80% of its filled states, over all its element's atoms, and its marks are the means around their 10% and 90% points. Its count includes its share of the bonds, so a formally empty shell has one too.", "Energies are from the Fermi level, and states are counted down to −12 eV, or −17 for Sc 3d, Ga 4s and Ga 4p. A shell may have gaps between its marks, so its centre is a mean and needn't be a level. Weight in a distant band can pull a mark far out, and the centre too.", "Densities of states are of both spins, and are converged to about 5%, except beside narrow peaks and in dips. Those at the Fermi level are averaged over about 0.1 eV, so beside a steep edge they take in its tail.", "The rest of the states lies in shells that aren't named, such as most elements' outer s, or in no orbital, as between the atoms. Most metals' empty p shells aren't projected on, so their neighbours' counts and shares take in part of that weight.", "The d shell of Sc is wide enough to take in part of the neighbours' states, so its weight in the filled states and at the Fermi level can be too high."], "values": {"filled_shells": {"Sc 3d": {"electrons_per_atom": 2.0, "centre_eV": -2.33, "lower_mark_eV": -6.4, "upper_mark_eV": -0.5}, "Ru 4d": {"electrons_per_atom": 7.5, "centre_eV": -2.35, "lower_mark_eV": -4.8, "upper_mark_eV": -0.9}, "Ga 4s": {"electrons_per_atom": 1.1, "centre_eV": -6.91, "lower_mark_eV": -9.6, "upper_mark_eV": -2.9}, "Ga 4p": {"electrons_per_atom": 2.1, "centre_eV": -3.6, "lower_mark_eV": -8.0, "upper_mark_eV": -0.9}}, "states_at_the_fermi_level_per_eV_per_atom": 0.26, "mean_states_per_eV_per_atom_in_ranges_from_the_fermi_level": {"−1.5 to 0 eV": 0.53, "−0.3 to 0 eV": 0.35, "0 to 0.3 eV": 0.27, "0 to 1.5 eV": 0.42}, "shares_at_the_fermi_level_percent": {"Ga 4p": 34, "Ru 4d": 34, "Sc 3d": 23, "Ga 4s": 6, "the rest": 3}, "states_at_the_fermi_level_per_eV_per_atom_of_its_element": {"Sc 3d": 0.29, "Ru 4d": 0.44, "Ga 4s": 0.026, "Ga 4p": 0.15}}, "structure": {"cell": {"a": 6.216}, "sites": [["Sc", "3c", 0, 0.5, 0.5], ["Ru", "3d", 0.5, 0, 0], ["Ga", "1b", 0.5, 0.5, 0.5], ["Ga", "8g", 0.2186, 0.2186, 0.2186]], "relaxed_in": "r²SCAN", "starting_structure": "a calculated one, made by putting other elements into a structure from the Materials Project or the Crystallography Open Database and relaxing it with the learned potential PET-OMat"}, "ground_state": {"method": "r²SCAN", "program": "our DFT code", "energy_above_hull_meV_per_atom": 0, "magnetic_order": "none"}, "notes_on_the_results": {"notes": ["Within 1.5 eV of the Fermi level the density of states, per eV and atom and averaged over about 0.1 eV, is highest (0.82) at the lower end of that range. Within 1.5 eV of the Fermi level it is lowest (0.24) at +0.05 eV."]}, "run_times": {"this_property": ["Our DFT code, r²SCAN single point with density of states (15 atoms, 6×6×6 k-mesh, 11×11×11 k-mesh for the density of states): 15 s on 16 vCPUs (AMD EPYC)."]}}